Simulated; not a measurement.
{"formula": "Sb2Te2Se", "space_group": "R3m", "property": "large polarons", "method": {"name": "r²SCAN+rVV10, by Fröhlich's model and Feynman's solution of it, from the band masses, the Born charges and the vibrations at Γ, with the response to a field in r²SCAN", "program": "dft", "known_error": "In our tests on six simple semiconductors and halides, the electrons' coupling lay within 20% of the value that follows from measurements in five (listed by Devreese, arXiv:cond-mat/0004497) and was half of it in CuCl (whose measured phonon we took from memory), and holes, edges of d or f bands and compounds of Pb, Bi or Po weren't tested."}, "notes": ["Spin–orbit coupling is left out. Where an edge is made of the levels of Sb or Te or Se, other than s levels, it can change that carrier's mass severalfold, and the other values change with the mass.", "Masses are in electron masses, at the polar phonons' energy from each band edge, and α is the Fröhlich coupling. The model leaves out short-range forces, which can trap a carrier whatever its α.", "Here k is in the reciprocal vectors of the cell that is given.", "The remaining notes are on the crystal's structure and ground state.", "The ground state's two gaps alone don't show whether spin–orbit coupling has inverted the bands.", "Without spin–orbit coupling, a narrow gap in r²SCAN+rVV10 of a compound of Sb, Te, Hg or Tl can be too wide as well as too narrow.", "With spin–orbit coupling a gap in r²SCAN+rVV10 is usually too narrow, unless the bands are inverted, so it needn't be nearer the real one than the gap without."], "caution": "Some of these results are doubtful; see the notes after them.", "structure": {"cell": {"a": 4.202, "c": 30.187}, "sites": [["Sb", "3a", 0, 0, 0], ["Sb", "3a", 0, 0, 0.1995], ["Te", "3a", 0, 0, 0.3906], ["Te", "3a", 0, 0, 0.5986], ["Se", "3a", 0, 0, 0.8178]], "relaxed_in": "r²SCAN+rVV10", "starting_structure": "a calculated one from the Alexandria database"}, "values": {"electron_frohlich_coupling": 0.254, "electron_polaron_binding_meV": 4.1, "electron_polaron_mass_m_e": 0.12, "hole_frohlich_coupling": 0.373, "hole_polaron_binding_meV": 6.1, "hole_polaron_mass_m_e": 0.28, "mean_longitudinal_polar_phonon_meV": 16}, "ground_state": {"method": "r²SCAN+rVV10", "program": "dft", "energy_above_hull_meV_per_atom": 30, "magnetic_order": "none"}, "notes_on_the_results": {"notes": ["ε∞ is 32.56 and ε₀ is 198, and 1/ε∞ − 1/ε₀, as a mean over directions, is 0.0247. The longitudinal polar modes that screen most lie between 12 and 21 meV.", "Electrons, at a point near k = (0, 0.1, 1.15): the conductivity mass is 0.12, and α uses ⟨√m⟩² = 0.12. Summed over the polar modes, α is 0.25, and with a mean phonon of 16 meV the length √(ħ/2mω) is 43.8 Å. The polaron is bound by 4.1 meV, and its mass is 0.12. Another valley at a point near k = (0.13, 0.13, 0), 0.11 eV further from the gap, is left out.", "Holes, at Γ: the conductivity mass is 0.26, and α uses ⟨√m⟩² = 0.27. Summed over the polar modes, α is 0.37, and with a mean phonon of 16 meV the length √(ħ/2mω) is 29.7 Å. The polaron is bound by 6.1 meV, and its mass is 0.28. Another valley at a point near k = (0, 0.09, 1.06), 0.07 eV further from the gap, is left out.", "With so narrow a calculated gap, ε∞ and a light band's mass can be far off, and the polarons' values with them.", "Spin–orbit coupling more than halves the gap in r²SCAN+rVV10, so these values, which leave it out, may be far off.", "The remaining notes are on the crystal's structure and ground state.", "The crystal lies 30 meV per atom above another structure of this formula, a measured one (COD 9007591) in space group R-3m."]}, "run_times": {"this_property": ["r²SCAN+rVV10 finite-difference Γ-point phonons with their ground state, 2 runs (5 atoms): 41 s (338 k-points) and 2.4 min (1,058 k-points) on 16 vCPUs (AMD EPYC).", "r²SCAN DFPT permittivity and Born charges with their ground state (5 atoms, 338 k-points, 1,728-point k-mesh for the density and further k-points of its own for the field's response): 80 s on 16 vCPUs (AMD EPYC).", "r²SCAN+rVV10 single point with band energies (5 atoms, 169 k-points, bands at 197 k-points): 11 s on 16 vCPUs (AMD EPYC).", "r²SCAN+rVV10 single point with band energies, 8 runs (5 atoms, 169 k-points): from 5 s (bands at 1 k-point) to 10 s (bands at 56 k-points) on 4 vCPUs (AMD EPYC), summing to 53 s.", "Together these used 76 vCPU-minutes."]}}